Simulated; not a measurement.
{"formula": "PdH", "space_group": "Fm-3m", "property": "the elastic constants, and the bulk, shear and Young's moduli", "method": {"name": "small strains, starting from the crystal as relaxed in PBEsol", "program": "our DFT code", "run_in": "PBEsol", "as_run": ["Our DFT code strained the relaxed crystal, in PBEsol."], "in_general": "The cell is strained slightly along each independent direction, its atoms are relaxed, and the elastic constants are read from the stresses, in the ground state's own method and magnetic order. The moduli are Hill's means for a dense polycrystal at 0 K. They say how a perfect crystal gives at first, and nothing of when it yields or breaks. Our DFT code, VASP or ABINIT gives the forces and stresses, and our own scripts fit the constants to them. Outside our DFT code they also relax the atoms, and they correct VASP's stress for its cutoff."}, "notes": ["Our DFT code strained the relaxed crystal, in PBEsol."], "values": {"bulk_modulus_in_GPa": 203, "shear_modulus_in_GPa": 46, "Young's_modulus_in_GPa": 129}, "structure": {"cell": {"a": 4.072}, "sites": [["Pd", "4a", 0, 0, 0], ["H", "4b", 0.5, 0.5, 0.5]], "relaxed_in": "PBEsol", "starting_structure": "a measured one from the Crystallography Open Database"}, "notes_on_the_results": {"notes": ["Elastic constants in GPa (atoms relaxed under strains of about 2%): C₁₁ = 241, C₁₂ = 185, C₄₄ = 64.9.", "A polycrystal, by Hill's mean: bulk modulus 203 GPa, shear modulus 46.4 GPa, Young's modulus 129 GPa, Poisson's ratio 0.39."]}, "run_times": {"this_calculation": ["Our DFT code, PBEsol relaxation in a fixed cell for the elastic constants, 2 runs (2 atoms, 28×28×28 k-mesh, 1 step): 3 to 4 s each on 16 vCPUs (AMD EPYC)."]}}